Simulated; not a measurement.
{"formula": "CaAlSiO4F", "space_group": "C2/c", "property": "quasiparticle band gap", "method": {"name": "G₀W₀ from r²SCAN, without phonons or spin–orbit coupling", "program": "dft", "known_error": "In our tests on 11 crystals to which it gave over 7 eV, G₀W₀ from r²SCAN missed the measured band gap by 0.45 eV on average and by up to 0.9, and was too wide in all five oxides and too narrow in three of four fluorides."}, "notes": ["Excitons absorb light below this gap: by some tens of meV in a covalent semiconductor, by up to several tenths of an eV in an oxide, and by 1 to 4 eV where molecular ions or separate groups, such as NO₂⁻ or VO₄³⁻, hold them.", "The DFT code gives the quasiparticle levels, and our own scripts extrapolate them in plane waves and k-points and interpolate them onto a denser mesh of k-points."], "caution": "Some of these results are doubtful; see the notes after them.", "structure": {"cell": {"a": 6.445, "b": 8.503, "c": 6.923, "beta": 114.81}, "sites": [["Ca", "4e", 0, 0.3356, 0.25], ["Al", "4a", 0, 0, 0], ["Si", "4e", 0, 0.6855, 0.25], ["O", "8f", 0.0981, 0.2054, 0.6113], ["O", "8f", 0.196, 0.4345, 0.9075], ["F", "4e", 0, 0.0676, 0.25]], "relaxed_in": "r²SCAN", "starting_structure": "a measured one from the Crystallography Open Database"}, "values": {"band_gap_eV": 8.85, "gap_type": "direct", "valence_top_at": "Γ", "conduction_bottom_at": "Γ", "least_direct_gap_eV": 8.85, "numerical_error_eV": 0.09, "quasiparticle_weight_at_valence_top": 0.81, "quasiparticle_weight_at_conduction_bottom": 0.87, "gap_between_the_same_states_in_r²SCAN_eV": 6.18, "gap_between_the_same_states_with_bare_exchange_eV": 16.1}, "ground_state": {"method": "r²SCAN", "program": "dft", "energy_above_hull_meV_per_atom": 0, "band_gap_eV": 6.18, "magnetic_order": "none"}, "notes_on_the_results": {"notes": ["Those differ slightly, which adds to the error of any difference between the runs, and can by itself fail a check.", "On 48 k-points, with the screening and the empty bands cut off at 100 eV, G₀W₀'s gap is an unconverged 8.26 eV. Extrapolating the mesh, from 24 and 48 points, changes that by −0.01 eV. Extrapolating the basis, by runs with harder PAW files and cutoffs of up to 260 eV on a coarser mesh, and by a remainder that is fitted to higher cutoffs in small cells, changes it by +0.59 eV. The numerical error is about ±0.09 eV, mostly from the basis.", "Leaving out phonons usually makes so wide a gap wider than the real one, but G₀W₀ itself can fall short here, and the two errors then partly cancel: against measured gaps with the phonons' narrowing removed, G₀W₀ from r²SCAN was 0.3 eV too narrow in MgO and 0.9 in LiF."]}, "run_times": {"this_property": ["G₀W₀@r²SCAN quasiparticle energies with their ground state, 2 runs (16 atoms, 439 bands, 100 eV screening cutoff): 7 s (3 k-points) and 24 s (24 k-points) on 4 vCPUs (AMD EPYC).", "G₀W₀@r²SCAN quasiparticle energies with their ground state (16 atoms, 48 k-points, 439 bands, 100 eV screening cutoff): 17 s on 16 vCPUs (AMD EPYC).", "G₀W₀@r²SCAN quasiparticle energies with their ground state, 3 runs (16 atoms, 3 k-points): from 52 s (477 bands, 105 eV screening cutoff) to 11 min (1,695 bands, 260 eV screening cutoff) on 4 vCPUs (AMD EPYC), summing to 14 min.", "r²SCAN single point with band energies (16 atoms, 63 k-points, bands at 17 k-points): 10 s on 4 vCPUs (AMD EPYC).", "Together these used 62 vCPU-minutes."]}}